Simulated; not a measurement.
{"formula": "ScRu2Si", "space_group": "Fm-3m", "property": "Bader charges", "method": {"name": "r²SCAN, with Bader's analysis of the density", "program": "our DFT code", "known_error": "In our tests on over 100 crystals, our DFT code's and VASP's mean charges of an element differed by 0.01 e in the median, and by about 0.3 e at most, in perchlorates, where our DFT code's match a calculation with all the electrons."}, "notes": ["A Bader charge is not an oxidation state: in a salt it's usually smaller, and in an alloy it also counts how the atoms share the space.", "Our own script averages the atoms' charges, and gives any maximum of the density on a bond between two like atoms of a non-metal or metalloid to those atoms.", "Electrons between the atoms, as in an electride, count as an atom's unless the density has a maximum there."], "structure": {"cell": {"a": 6.081}, "sites": [["Sc", "4a", 0, 0, 0], ["Ru", "8c", 0.25, 0.25, 0.25], ["Si", "4b", 0.5, 0.5, 0.5]], "relaxed_in": "r²SCAN", "starting_structure": "a calculated one from the Alexandria database"}, "values": {"mean_charges_e": {"Sc": 1.48, "Ru": -0.82, "Si": 0.17}, "mean_basin_volumes_Å3": {"Sc": 8.8, "Ru": 17.2, "Si": 12.9}}, "ground_state": {"method": "r²SCAN", "program": "our DFT code", "energy_above_hull_meV_per_atom": 47, "magnetic_order": "none"}, "run_times": {"this_property": ["Our DFT code, r²SCAN single point with Bader charges (4 atoms, 16×16×16 k-mesh): 9 s on 4 vCPUs (AMD EPYC)."]}}